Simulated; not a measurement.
{"material": "amorphous La₀.₈Al₀.₂O₀.₉₁N₀.₃₉ on monolayer WS₂", "family": "amorphous insulators on monolayer channels", "design": {"channel": "WS2", "host": "La", "guest": "Al", "share": 0.2, "nitrogen": 0.3}, "what": "one periodic stack of amorphous La₀.₈Al₀.₂O₀.₉₁N₀.₃₉ and monolayer WS₂, with two interfaces", "formula": "Al9La36W12H8N19O43S24", "method": "A stack is periodic, with one perfect trigonal prismatic sheet of 12 formula units between the two faces of a film of the insulator. The film was melted and quenched alone by the learned potential PET-MAD, with every mass set to 25 u, and four hydrogens on each face, which extra anions balance (two H₂O in an oxide). Restraints kept it within 21 Å, the anions apart, and each hydrogen on an anion near its face. That potential, with D3's dispersion, laid the sheet on the film and set the stack's height. Then r²SCAN+rVV10 relaxed its atoms for up to about eight steps at Γ, and r²SCAN at one other k-point lined up the sheet and the film's middle by the potentials at their atoms. The insulator's edges are medians over 6 cells of the glass alone, which PET-MAD quenched and r²SCAN relaxed. They are from PBE0 with 1/ε∞ of exact exchange, in one snapshot of PET-MAD's zero-point and 300 K vibrations. The sheet is cut from the 2H crystal, as r²SCAN+rVV10 relaxes that. Its edges are the free sheet's in HSE06, each moved as spin–orbit coupling moves r²SCAN's. The code is our DFT code, but for the crystal, the spin–orbit shifts and the glass's ε∞, which are VASP's.", "check_against_measurements": {"summary": "This method failed its check, against 20 barriers for holes by photoemission on MoS₂ and WS₂ of one or more layers. A change of insulator was 1.31 eV off (root mean square), where 0.5 was allowed and predicting no change gives 1.28. The values were 1.0 eV off, and the worst, one each of TiO₂ and ZnO, 2.5 eV. Three changes of channel on silica were 0.95 eV off, against 0.57. Six conduction edges by internal photoemission were from 0.4 eV too low to 1.4 eV too high. These figures are from before hydrogen was tethered to the anions in the melt. The channel's gap, which the barrier for electrons subtracts, is unchecked, as are the density, the permittivity and the bonds.", "properties": {}}, "caveats": ["The barriers rest on the dipoles of the film's faces, which the potential and the assumed amount of hydrogen set, and the standard errors leave that out. The potential feels no long-range field, and nothing keeps a film unpolarised. So a stack's barriers are for the film's middle, between faces whose own can differ by 2 eV. An insulator that is grown on a sheet may meet it quite differently, and its screening of the sheet's gap isn't included.", "A stack has a gap if r²SCAN gives it over 0.3 eV at its one k-point. The others are averaged in, and the mean is unsound if they are the majority.", "By our own rule, a cell is partly crystallised if its cations' strongest Bragg peak is over half a perfect crystal's. Glassy ones have 0.15 to 0.4 of it, and some lie between.", "The hybrid's gaps of these glasses can miss those of real films by about 2 eV either way. Silica's is 9.9 eV against a measured 8.9 (Afanas'ev and Stesmans, 2000).", "The quick quench leaves defects in some films, such as molecules of water, or silicon with under four anions."], "this_stack": {"electron_barrier_ev": null, "hole_barrier_ev": null, "r2scan_gap_at_one_k_point_ev": 0.025}, "mean_of_all_stacks": {"electron_barrier_ev": null, "hole_barrier_ev": null, "percent_with_a_gap": 6.25}, "partly_crystallised": false, "strongest_bragg_peak_of_the_cations": 0.217, "closest_pair_across_without_hydrogen": {"atoms": "S–O", "angstrom": 2.73}, "hydrogens_on_no_anion": 0, "oxygens_with_two_or_more_hydrogens": 0, "quench_ps": 15.3, "structure_from_learned_potential": {"lattice_angstrom": [[10.97, 0.0, 0.0], [-5.485, 9.5, 0.0], [0.0, 0.0, 25.136]], "sites_fractional": [["W", 0.1649, 0.6514, 0.0561], ["S", 0.8303, 0.317, 0.994], ["S", 0.8336, 0.3177, 0.1177], ["W", 0.3298, 0.9834, 0.0564], ["S", 0.9983, 0.6504, 0.9941], ["S", 0.9972, 0.6521, 0.1184], ["W", 0.1645, 0.1519, 0.0557], ["S", 0.8297, 0.8182, 0.9932], ["S", 0.8295, 0.8176, 0.1173], ["W", 0.3308, 0.485, 0.0557], ["S", 0.9975, 0.1514, 0.9939], ["S", 0.9977, 0.1513, 0.1183], ["W", 0.4974, 0.8186, 0.0561], ["S", 0.165, 0.4851, 0.993], ["S", 0.1646, 0.4851, 0.1185], ["W", 0.4934, 0.3161, 0.0578], ["S", 0.1644, 0.9847, 0.9934], ["S", 0.1617, 0.983, 0.1167], ["W", 0.6623, 0.6539, 0.0559], ["S", 0.3315, 0.318, 0.9933], ["S", 0.3287, 0.3185, 0.1186], ["W", 0.8299, 0.985, 0.056], ["S", 0.4969, 0.6524, 0.993], ["S", 0.497, 0.6517, 0.1185], ["W", 0.665, 0.1509, 0.057], ["S", 0.3313, 0.8192, 0.9938], ["S", 0.3305, 0.8182, 0.1185], ["W", 0.833, 0.4845, 0.0568], ["S", 0.4973, 0.1521, 0.9958], ["S", 0.4968, 0.1503, 0.1193], ["W", 0.9965, 0.817, 0.0551], ["S", 0.6618, 0.4847, 0.9975], ["S", 0.6633, 0.4857, 0.1172], ["W", 0.9994, 0.3189, 0.0558], ["S", 0.664, 0.9858, 0.9939], ["S", 0.6642, 0.9848, 0.1187], ["O", 0.0474, 0.9407, 0.581], ["La", 0.1563, 0.2172, 0.506], ["La", 0.5078, 0.9396, 0.5903], ["La", 0.1626, 0.8314, 0.5237], ["La", 0.7496, 0.7671, 0.8452], ["La", 0.0711, 0.1234, 0.2555], ["O", 0.2599, 0.1499, 0.437], ["O", 0.0066, 0.0351, 0.6929], ["O", 0.9709, 0.62, 0.5277], ["La", 0.5871, 0.6631, 0.3444], ["O", 0.3948, 0.061, 0.3682], ["O", 0.7502, 0.0394, 0.6093], ["O", 0.2344, 0.6516, 0.8598], ["Al", 0.5091, 0.442, 0.7915], ["La", 0.197, 0.2877, 0.6909], ["N", 0.9726, 0.5371, 0.748], ["O", 0.9714, 0.8609, 0.2287], ["O", 0.0672, 0.3184, 0.7873], ["O", 0.7124, 0.9374, 0.3685], ["La", 0.7342, 0.4378, 0.3644], ["La", 0.0958, 0.9924, 0.7814], ["O", 0.5781, 0.1045, 0.7691], ["Al", 0.8411, 0.3388, 0.2637], ["O", 0.1171, 0.8599, 0.6868], ["N", 0.5483, 0.4418, 0.4101], ["N", 0.6955, 0.5897, 0.5742], ["O", 0.7271, 0.3486, 0.2146], ["La", 0.7841, 0.8316, 0.5747], ["O", 0.2092, 0.7246, 0.3498], ["O", 0.3395, 0.9193, 0.2582], ["Al", 0.4642, 0.114, 0.8197], ["Al", 0.2886, 0.5633, 0.4321], ["O", 0.3809, 0.4772, 0.6361], ["O", 0.2979, 0.4667, 0.4889], ["N", 0.9509, 0.1201, 0.4501], ["O", 0.4774, 0.8604, 0.6823], ["N", 0.1076, 0.8463, 0.426], ["La", 0.4921, 0.6342, 0.7039], ["La", 0.8647, 0.6871, 0.7005], ["N", 0.4695, 0.707, 0.4181], ["O", 0.8924, 0.5353, 0.6379], ["La", 0.5081, 0.3471, 0.61], ["N", 0.5623, 0.4336, 0.2857], ["N", 0.9258, 0.7742, 0.7918], ["O", 0.9525, 0.5323, 0.4035], ["O", 0.5284, 0.7653, 0.5503], ["O", 0.761, 0.3566, 0.5509], ["O", 0.3214, 0.6432, 0.7577], ["O", 0.8465, 0.2315, 0.7243], ["Al", 0.2241, 0.0126, 0.3912], ["La", 0.3244, 0.3135, 0.3632], ["La", 0.8696, 0.2975, 0.6203], ["O", 0.5172, 0.5704, 0.8369], ["O", 0.7211, 0.7798, 0.6708], ["La", 0.5495, 0.5509, 0.4913], ["La", 0.9148, 0.9113, 0.4126], ["O", 0.7337, 0.2493, 0.4317], ["La", 0.8637, 0.1882, 0.3707], ["O", 0.0505, 0.3489, 0.5537], ["O", 0.8246, 0.7054, 0.3296], ["La", 0.6558, 0.3442, 0.8961], ["O", 0.2655, 0.3571, 0.2695], ["La", 0.0106, 0.6231, 0.8332], ["La", 0.5113, 0.2028, 0.2584], ["La", 0.7092, 0.3425, 0.7436], ["La", 0.3958, 0.0325, 0.7009], ["N", 0.2959, 0.9689, 0.7942], ["La", 0.1726, 0.669, 0.6858], ["La", 0.1853, 0.5233, 0.2967], ["N", 0.1169, 0.0391, 0.3351], ["La", 0.7519, 0.5666, 0.234], ["La", 0.8052, 0.1418, 0.8297], ["O", 0.259, 0.7522, 0.5944], ["Al", 0.0079, 0.3905, 0.7365], ["O", 0.4324, 0.6969, 0.2943], ["La", 0.9344, 0.4042, 0.4825], ["O", 0.9365, 0.5306, 0.277], ["La", 0.2695, 0.5502, 0.5718], ["N", 0.5211, 0.3002, 0.8202], ["N", 0.6819, 0.9073, 0.7958], ["O", 0.7496, 0.7997, 0.4797], ["La", 0.457, 0.893, 0.3371], ["Al", 0.8285, 0.5389, 0.5723], ["O", 0.353, 0.4024, 0.7586], ["N", 0.9593, 0.0368, 0.868], ["Al", 0.114, 0.9953, 0.6468], ["La", 0.4339, 0.8378, 0.8144], ["La", 0.4997, 0.2025, 0.4661], ["La", 0.745, 0.9877, 0.704], ["N", 0.7051, 0.2309, 0.3139], ["N", 0.0986, 0.4317, 0.6697], ["O", 0.9703, 0.2841, 0.2716], ["O", 0.6038, 0.2173, 0.6614], ["O", 0.2739, 0.1351, 0.2211], ["O", 0.4431, 0.982, 0.5067], ["N", 0.4207, 0.2999, 0.5278], ["La", 0.0583, 0.7946, 0.3042], ["La", 0.2625, 0.4753, 0.8345], ["O", 0.6364, 0.5243, 0.7396], ["La", 0.609, 0.9028, 0.4633], ["N", 0.1988, 0.4338, 0.3776], ["O", 0.1906, 0.6368, 0.4638], ["N", 0.5636, 0.0819, 0.8743], ["O", 0.8169, 0.603, 0.8914], ["O", 0.8255, 0.3667, 0.8404], ["Al", 0.1146, 0.6866, 0.4113], ["N", 0.2915, 0.1485, 0.654], ["H", 0.3471, 0.8715, 0.2273], ["H", 0.2515, 0.0426, 0.2094], ["H", 0.9954, 0.8641, 0.1916], ["H", 0.3622, 0.3895, 0.2579], ["H", 0.524, 0.0365, 0.9102], ["H", 0.909, 0.0004, 0.9039], ["H", 0.8555, 0.6373, 0.9265], ["H", 0.0578, 0.1022, 0.8832]]}, "structure_after_r2scan": {"lattice_angstrom": [[10.97, 0.0, 0.0], [-5.485, 9.5, 0.0], [0.0, 0.0, 25.136]], "sites_fractional": [["W", 0.1559, 0.6504, 0.0581], ["S", 0.8238, 0.3173, 0.9949], ["S", 0.826, 0.3174, 0.1199], ["W", 0.3216, 0.9837, 0.0582], ["S", 0.9916, 0.6504, 0.9959], ["S", 0.9899, 0.6518, 0.1206], ["W", 0.159, 0.1519, 0.0578], ["S", 0.8213, 0.8188, 0.9948], ["S", 0.8215, 0.8179, 0.1192], ["W", 0.3238, 0.4841, 0.0578], ["S", 0.9912, 0.1517, 0.9956], ["S", 0.9906, 0.1513, 0.12], ["W", 0.4906, 0.8185, 0.0579], ["S", 0.1578, 0.4849, 0.9952], ["S", 0.1569, 0.4839, 0.1204], ["W", 0.4827, 0.3152, 0.0595], ["S", 0.1565, 0.9839, 0.9949], ["S", 0.154, 0.982, 0.119], ["W", 0.6536, 0.6533, 0.0576], ["S", 0.3227, 0.318, 0.9948], ["S", 0.3199, 0.3181, 0.1216], ["W", 0.821, 0.9852, 0.0575], ["S", 0.4884, 0.652, 0.9948], ["S", 0.4886, 0.6514, 0.1207], ["W", 0.6591, 0.1517, 0.0582], ["S", 0.323, 0.8177, 0.9956], ["S", 0.323, 0.8173, 0.1205], ["W", 0.8264, 0.4834, 0.0584], ["S", 0.4897, 0.1522, 0.9971], ["S", 0.4901, 0.1497, 0.1208], ["W", 0.9889, 0.8171, 0.057], ["S", 0.6534, 0.4832, 0.9988], ["S", 0.6558, 0.4852, 0.1194], ["W", 0.9903, 0.3184, 0.0574], ["S", 0.6557, 0.9847, 0.9952], ["S", 0.6564, 0.9847, 0.1207], ["O", 0.063, 0.9557, 0.5756], ["La", 0.177, 0.2172, 0.5122], ["La", 0.5147, 0.9473, 0.5911], ["La", 0.1659, 0.8256, 0.5244], ["La", 0.756, 0.778, 0.843], ["La", 0.077, 0.1211, 0.2577], ["O", 0.2576, 0.1336, 0.4418], ["O", 0.008, 0.039, 0.6864], ["O", 0.9969, 0.5954, 0.5463], ["La", 0.5835, 0.6574, 0.348], ["O", 0.3972, 0.0565, 0.3697], ["O", 0.7577, 0.0403, 0.608], ["O", 0.2331, 0.6542, 0.8606], ["Al", 0.5087, 0.4439, 0.7868], ["La", 0.1953, 0.292, 0.6855], ["N", 0.9751, 0.5443, 0.746], ["O", 0.968, 0.8557, 0.2305], ["O", 0.0627, 0.3238, 0.7855], ["O", 0.7171, 0.9348, 0.3672], ["La", 0.7366, 0.4379, 0.3673], ["La", 0.1039, 0.9982, 0.776], ["O", 0.5864, 0.1101, 0.767], ["Al", 0.8423, 0.338, 0.2626], ["O", 0.113, 0.8586, 0.6809], ["N", 0.551, 0.4425, 0.413], ["N", 0.7126, 0.6007, 0.5699], ["O", 0.7213, 0.3431, 0.2149], ["La", 0.7928, 0.8416, 0.574], ["O", 0.2081, 0.7151, 0.3502], ["O", 0.3264, 0.9129, 0.2592], ["Al", 0.4674, 0.1161, 0.8158], ["Al", 0.296, 0.568, 0.4336], ["O", 0.3811, 0.4762, 0.6306], ["O", 0.3015, 0.4689, 0.49], ["N", 0.9569, 0.1436, 0.4462], ["O", 0.4839, 0.8572, 0.6831], ["N", 0.1012, 0.8341, 0.4237], ["La", 0.4921, 0.6348, 0.6987], ["La", 0.8642, 0.6879, 0.6972], ["N", 0.4707, 0.7187, 0.4174], ["O", 0.8166, 0.4796, 0.6433], ["La", 0.5192, 0.3502, 0.6125], ["N", 0.5617, 0.4281, 0.2879], ["N", 0.9283, 0.7815, 0.7895], ["O", 0.9553, 0.5165, 0.4049], ["O", 0.5403, 0.7751, 0.5487], ["O", 0.7523, 0.3467, 0.5446], ["O", 0.326, 0.6459, 0.7594], ["O", 0.854, 0.2406, 0.7177], ["Al", 0.2266, 0.0047, 0.393], ["La", 0.3242, 0.3086, 0.3682], ["La", 0.8675, 0.2911, 0.6181], ["O", 0.5248, 0.5726, 0.8335], ["O", 0.7217, 0.7816, 0.6696], ["La", 0.5541, 0.5569, 0.4947], ["La", 0.9198, 0.9151, 0.4112], ["O", 0.7279, 0.2377, 0.4313], ["La", 0.8569, 0.1821, 0.3682], ["O", 0.0528, 0.3298, 0.5559], ["O", 0.8232, 0.6995, 0.3329], ["La", 0.6484, 0.3524, 0.891], ["O", 0.2708, 0.351, 0.2717], ["La", 0.0099, 0.6271, 0.8312], ["La", 0.5076, 0.1983, 0.2629], ["La", 0.7116, 0.3456, 0.7366], ["La", 0.3975, 0.0297, 0.698], ["N", 0.3006, 0.9653, 0.7911], ["La", 0.1911, 0.6856, 0.6898], ["La", 0.1908, 0.5199, 0.2971], ["N", 0.1221, 0.0369, 0.3365], ["La", 0.748, 0.5641, 0.2374], ["La", 0.8031, 0.1475, 0.8279], ["O", 0.272, 0.7695, 0.5981], ["Al", 0.0117, 0.3998, 0.7332], ["O", 0.4364, 0.6973, 0.2931], ["La", 0.9366, 0.3816, 0.4821], ["O", 0.9325, 0.5272, 0.2772], ["La", 0.2536, 0.5509, 0.5716], ["N", 0.5169, 0.2998, 0.8156], ["N", 0.6863, 0.9154, 0.7965], ["O", 0.76, 0.8108, 0.4786], ["La", 0.4568, 0.886, 0.3391], ["Al", 0.8249, 0.5248, 0.5725], ["O", 0.3509, 0.4019, 0.7545], ["N", 0.9794, 0.049, 0.8611], ["Al", 0.1198, 0.0011, 0.6432], ["La", 0.4343, 0.84, 0.8157], ["La", 0.5076, 0.2029, 0.4697], ["La", 0.7448, 0.9895, 0.7035], ["N", 0.7068, 0.2284, 0.3134], ["N", 0.1091, 0.4523, 0.6675], ["O", 0.9716, 0.284, 0.2688], ["O", 0.5975, 0.1876, 0.6537], ["O", 0.2747, 0.1241, 0.2176], ["O", 0.4341, 0.9766, 0.5072], ["N", 0.4227, 0.303, 0.5311], ["La", 0.0601, 0.7882, 0.3065], ["La", 0.2651, 0.4804, 0.8295], ["O", 0.6328, 0.5223, 0.7342], ["La", 0.6115, 0.909, 0.4647], ["N", 0.2212, 0.445, 0.3768], ["O", 0.1908, 0.633, 0.4652], ["N", 0.5637, 0.0909, 0.8733], ["O", 0.8175, 0.6099, 0.8927], ["O", 0.8195, 0.3734, 0.8384], ["Al", 0.1133, 0.6761, 0.4116], ["N", 0.2967, 0.1525, 0.6554], ["H", 0.3379, 0.8619, 0.2301], ["H", 0.2583, 0.0284, 0.2193], ["H", 0.0065, 0.8619, 0.1954], ["H", 0.3709, 0.3863, 0.2634], ["H", 0.5183, 0.0446, 0.9086], ["H", 0.9927, 0.0081, 0.8959], ["H", 0.8577, 0.6498, 0.9268], ["H", 0.0532, 0.1531, 0.8664]]}, "definitions": "The barrier for holes is the channel's valence edge less the insulator's, and that for electrons is the insulator's conduction edge less the channel's. By our own rule, the glass's valence edge passes over one filled level for every 20 anions, which in oxides usually puts it 0.2 to 0.7 eV under the highest, and with nitrogen can put it further. Its conduction edge passes over up to as many empty levels that are spread over fewer than ten atoms.", "notes_on_the_results": {"why_null": "Most of this design's stacks have no gap, so charge can cross their interfaces and pin the line-up. The mean barriers are left null, as are those of each stack with no gap."}, "run_times": ["r²SCAN and HSE06 on the channel in our DFT code, 2 runs (3 to 12 atoms): 22 to 28 s each on 16 vCPUs (AMD EPYC, Intel Xeon).", "melt, quench and vibrations of the glass with PET-MAD, 6 runs (92 atoms): 1,746 to 2,002 s each on 4 vCPUs (AMD EPYC).", "r²SCAN relaxation of the glass in our DFT code, 6 runs (92 atoms): 247 to 709 s each on 16 vCPUs (AMD EPYC, Intel Xeon).", "levels of the glass in our DFT code, once with HSE06 and twice with dielectric-dependent PBE0, 6 runs (92 atoms): 242 to 425 s each on 16 vCPUs (AMD EPYC).", "melt and quench of the film with PET-MAD, 16 runs (115 atoms): 1,530 to 2,993 s each on 4 vCPUs (AMD EPYC).", "relaxation of the sheet on the film with PET-MAD and D3, 16 runs (151 atoms): 333 to 704 s each on 4 vCPUs (AMD EPYC).", "r²SCAN+rVV10 relaxation of the stack in our DFT code, 16 runs (151 atoms): 85 to 222 s each on 16 vCPUs (AMD EPYC)."]}